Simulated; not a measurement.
{"formula": "Na3WO4Cl", "space_group": "P4/nmm", "property": "relaxed structure and ground state", "method": {"name": "PBE0", "program": "dft", "in_general": "The crystal is relaxed with density functional theory in a plane-wave PAW code, using PBE0, a hybrid functional with a quarter of exact exchange, with spin. DFT starts from a learned potential's guess (PET-MAD or PET-OMat) where that lies near the starting structure, and from the starting structure too where the guess goes far. A few collinear magnetic orders are tried wherever a moment survives, and the relaxation keeps the starting symmetry unless such an order lowers it. All this is at 0 K, for perfectly ordered crystals, without zero-point energy, spin–orbit coupling, a Hubbard U or long-range dispersion forces. Here r²SCAN relaxes each crystal first and searches its magnetic orders. PBE0 then relaxes it again on a coarser k-mesh, and its energy is corrected to the usual mesh by the change that r²SCAN shows between the two. In HSE06, where we tested it, that leaves an error of about 2 meV per atom in an insulator, and up to 20 in a metal. Where both functionals give a crystal no moments and a gap of over 0.15 eV, and r²SCAN shows that the coarser mesh displaces its structure, that is corrected in the same way."}, "values": {"volume_Å3_per_atom": 16.83, "density_g_per_cm3": 3.86, "formation_energy_eV_per_atom": -2.132, "band_gap_eV": 7.02, "least_direct_gap_eV": 7.03, "magnetic_order": "none"}, "structure": {"origin_choice": 2, "cell": {"a": 7.52, "c": 5.356}, "sites": [["Na", "2c", 0.25, 0.25, 0.3579], ["Na", "4d", 0, 0, 0], ["W", "2b", 0.75, 0.25, 0.5], ["O", "8i", 0.25, 0.561, 0.3014], ["Cl", "2c", 0.25, 0.25, 0.8434]], "relaxed_in": "PBE0", "starting_structure": "a measured one from the Crystallography Open Database", "before_relaxation": {"space_group": "P4/nmm", "origin_choice": 2, "cell": {"a": 7.518, "c": 5.36}, "sites": [["Na", "2c", 0.25, 0.25, 0.3603], ["Na", "4d", 0, 0, 0], ["W", "2b", 0.75, 0.25, 0.5], ["O", "8i", 0.25, 0.5611, 0.3019], ["Cl", "2c", 0.25, 0.25, 0.8435]]}}, "measured": ["Measured at an unlisted temperature: a = 7.518 Å and c = 5.360 Å (Han et al., Journal of Solid State Chemistry, 2016; COD 1561544). The relaxed volume is the same. In the measured cell, the relaxed fractional coordinates put every atom within 0.02 Å of its measured place."], "notes_on_the_results": {"notes": ["Relaxed Na₃WO₄Cl: space group P4/nmm, 18 atoms in the primitive cell, 16.83 Å³ per atom, 3.86 g/cm³", "Neighbours: Na1 has 4 O at 2.36 Å and 2 Cl at 2.60 and 2.76 Å [NaO₄Cl₂ octahedron, angles 83 to 97°]. Na2 has 4 O at 2.52 Å and 2 Cl at 2.79 Å [NaO₄Cl₂ octahedron, angles 79 to 101°]. W has 4 O at 1.78 Å [WO₄ tetrahedron]. O has 1 W at 1.78 Å and 3 Na (1 at 2.36 and 2 at 2.52 Å). Cl has 6 Na (1 at 2.60, 1 at 2.76 and 4 at 2.79 Å). The shortest Na–Na distance is 3.28 Å and Na–W 3.77 Å.", "Formation energy: −2.132 eV per atom, from bcc Na (space group Im-3m), bcc W (space group Im-3m), O₂ molecules and Cl₂ molecules.", "Magnetism: no moments.", "r²SCAN had relaxed the crystal to 16.44 Å³ per atom.", "Band gap (PBE0): 7.02 eV, indirect, from R to Γ. The least direct gap is 7.03 eV, at Γ. On this structure r²SCAN's gap is 5.29 eV, from A to Γ, and its least direct gap is 5.31 eV."]}, "run_times": {"this_calculation": ["r²SCAN single point, 4 runs (18 atoms): from 9 s (45 k-points, spin-polarised) to 20 s (175 k-points) on 4 vCPUs, summing to 49 s.", "r²SCAN relaxation (18 atoms, 45 k-points, 4 steps): 8 s on 4 vCPUs (AMD EPYC).", "PBE0 relaxation (18 atoms, 3×3×3 k-mesh, 6 steps): 35 s on 16 vCPUs (AMD EPYC).", "r²SCAN single point with band energies (18 atoms, 45 k-points, bands at 39 k-points): 11 s on 16 vCPUs (Intel Xeon).", "r²SCAN single point with band energies (18 atoms, 45 k-points, bands at 23 k-points): 18 s on 4 vCPUs (Intel Xeon).", "PBE0 single point with band energies (18 atoms, 16 k-points, bands at 1 k-point): 17 s on 16 vCPUs (Intel Xeon).", "Together these used 22 vCPU-minutes."]}}